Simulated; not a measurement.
{"formula": "ZnSiO3", "space_group": "C2/c", "property": "barrier to an ion's migration", "of": {"ion": "Zn", "charge": 2, "mechanism": "vacancy", "path": "the easiest"}, "method": {"name": "r²SCAN in a supercell, on paths from nudged elastic bands in the learned potential PET-MAD", "program": "The DFT code, with UPET 0.3.1 and ASE 3.30 for the paths", "known_error": "For doubly charged ions in crystals without moments we have compared only four barriers with measurements, which plain r²SCAN missed by 0.1 to 0.3 eV, three of them too low."}, "notes": ["The barrier is the least energy, above the lowest form of one isolated vacancy, at which the hops that were found join into an endless path. The energy to make the vacancy, its binding to other defects, and zero-point motion are left out.", "The supercell has 60 atoms and repeats every 9.2 Å, with the crystal's lattice held. The vacancy is made by removing Zn²⁺, against a uniform background charge, so no polaron goes with it.", "The potential's own figures and the size corrections come from structures that the learned potential PET-MAD relaxed and DFT didn't. The potential was trained on r²SCAN, and has no notion of charge.", "Each energy has its own size correction, for the strain between the defect and its periodic copies, which the potential finds in a cell of 300 atoms. By a sum over point charges, the charge's interaction with its copies makes the barrier too high by about 0.6 eV divided by the static permittivity, which wasn't calculated.", "An element's sites are numbered in the order in which the structure lists them.", "The search follows a limited number of forms and hops, and can miss a lower path.", "Fixed settings of the search for hops, unless a run says otherwise: BFGS relaxes the defect's forms to 0.015 eV/Å or for 150 steps, whichever comes first. Each hop is first relaxed halfway along, in up to 5 of the roomiest ways past the atoms in between. Only hops that may bear on a barrier, and a few more, get a band, by one of those ways. Another way gets one only if its middle lies below that band's top, so a lower way can be missed. A band starts with 5 to 9 images between its ends, and has springs of 1 eV/Å² and the improved tangent. FIRE moves it to 0.3 eV/Å or for 25 steps, and then, with its top image climbing and looser limits for the others, to 0.04 eV/Å or for 80 steps. A band that passes a resting place is split there. A top image that hasn't settled is then moved on its own, by BFGS. A hop is given up if its ends relax to other places, if over 0.12 eV/Å is left on its top image, or if an atom jumps over 2.2 Å between images. In a larger cell BFGS relaxes each form and saddle to 0.01 eV/Å or for 110 steps, with a saddle kept from moving along its unstable mode, or along its band if none is found. It counts as lost there if its fastest atom's distance to one of its 4 nearest neighbours changes by over 0.3 Å. Any band still running 120 minutes into the search is stopped, and so is any relaxation at 180 minutes.", "Fixed settings of the denser bands in PET-MAD: up to 12 hops that still have no saddle, and may decide the easiest path or the barrier that was asked for, get such bands from two starts, and keep the lower. Those have 7 to 35 images between their ends, whatever number the run has set, and springs of 5 eV/Å². FIRE moves them whole for up to 250 steps, and only then do their top images climb, by BFGS. They are given up 220 minutes into the search, and in this potential the search's other two limits on time are 180 minutes longer than usual.", "Fixed settings of DFT's correction of a hop: it takes up to 10 quasi-Newton steps, which start from the potential's force constants and move no atom over 0.2 Å. They end once the next is predicted to change the energy by under 0.02 eV, or 0.06 after the last that is allowed, and that change is added. A saddle whose first forces reach 0.15 eV/Å (rms) is also tested by a step off it, if any step is left.", "The remaining notes are on the crystal's structure and ground state.", "The measured crystal that matches it was made under high pressure, and may be only metastable at normal pressure.", "The gap in r²SCAN is typically 20 to 30% too narrow, by our tests."], "values": {"barrier_eV": 0.74, "path_crosses_the_crystal": "along c", "hops_calculated_in_DFT": [{"between": "Zn2 and Zn1", "length_Å": 2.89, "direction": "in the bc plane", "saddle_above_the_lowest_form_eV": 0.74}], "neighbours_of_the_moving_ion": {"at_the_limiting_saddle": "3 O at 1.80 to 2.03 Å", "nearest_other_atom_there": "O at 2.48 Å", "nearest_O_there_had_they_not_moved": "1.35 to 2.17 Å", "nearest_O_when_it_is_on_its_lattice_site": "4 at 2.00 to 2.09 Å"}, "size_correction_in_the_barrier_eV": -0.08, "by_the_learned_potential_alone": {"barrier_eV": 0.67, "energies_along_the_limiting_hop_without_size_correction_eV": [0.0, 0.15, 0.33, 0.62, 0.75, 0.48, 0.3], "limiting_hop_bows_by_Å": 0.4}}, "structure": {"cell": {"a": 9.8, "b": 9.204, "c": 5.294, "beta": 111.72}, "sites": [["Zn", "4e", 0, 0.109, 0.25], ["Zn", "4e", 0, 0.766, 0.25], ["Si", "8f", 0.1976, 0.4154, 0.2334], ["O", "8f", 0.1207, 0.2606, 0.1253], ["O", "8f", 0.1231, 0.0865, 0.644], ["O", "8f", 0.1448, 0.4735, 0.4737]], "relaxed_in": "r²SCAN", "starting_structure": "a measured one from the Crystallography Open Database"}, "ground_state": {"method": "r²SCAN", "program": "dft", "energy_above_hull_meV_per_atom": 28, "magnetic_order": "none"}, "notes_on_the_results": {"notes": ["As the potential relaxes it, without DFT, the vacancy is lowest at Zn2. It is 0.36 eV higher at Zn1.", "On the potential's vacancy and saddle, r²SCAN found forces of 0.22 eV/Å (rms). Relaxing them in r²SCAN moved atoms by up to 0.34 Å. That took 1 step for the vacancy and 8 steps for the saddle.", "Of 11 candidate hops, the potential has a finished band for 6. The search dropped 1 of the 11 beforehand, for lying over about 5 eV halfway or for sliding to another resting place. With no correction for the cell's size, it has the limiting hop's top at 0.75 eV. The lowest hops that this calculation left to the potential are one from Zn2 to Zn1, of 3.16 Å along b, with its top at 0.95 eV; one from Zn1 to Zn1, of 3.32 Å in the bc plane, at 1.85 eV; one from Zn2 to Zn2, of 4.64 Å, at 2.05 eV. Those with no finished band include one from Zn1 to Zn1, of 5.31 Å along ⟨212⟩, whose roughly relaxed middle lies at 3.16 eV.", "Joining hops into one network in all three directions takes 2.33 eV without a size correction, by a calculation that rests partly on structures which only the potential relaxed.", "In the supercell the potential has 0.75 eV for the saddle that limits its own easiest path, and on the same structures, with no atom moved, a second potential, PET-OMat, has 0.83 eV."]}, "run_times": {"this_property": ["The learned potential PET-MAD, relaxations and nudged elastic bands for a vacancy's hops, then single points of the smaller cell in PET-OMat (59 atoms, at least 6 paths, minima and saddles relaxed again with 299 atoms): 18 min on 16 vCPUs (Intel Xeon).", "The learned potential PET-MAD, finite-difference Hessian to precondition DFT's steps, 2 runs (59 atoms): 42 to 50 s each on 4 vCPUs (Intel Xeon).", "r²SCAN single point, 11 runs (59 atoms, 1 k-point, charged cell): 8 to 13 s each on 4 vCPUs (AMD EPYC), summing to 1.7 min.", "Together these used 5.1 vCPU-hours."]}}